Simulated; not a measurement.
{"formula": "ZnAlVO4", "space_group": "Imma", "property": "electronic permittivity and Born charges", "method": {"name": "HSE06 perturbation theory, with the ions held, on the structure from r²SCAN+U (U = 1 eV on V), in its magnetic order and averaged over that order's domains", "program": "dft", "known_error": "In our tests of HSE06 on 15 magnetic insulators, beside four in which it gave no value or didn't finish, the electronic permittivity was typically 6% from the measured one, and no crystal's mean error was much over 10%, except in two compounds of Eu, whose values were 20 and 51% too high."}, "notes": ["The indices and the reflectance, at normal incidence, hold well below the gap and above the vibrations, and the polarisability is by Clausius and Mossotti's relation. A single permittivity is a mean over directions, and the single index and the reflectance follow from the mean electronic permittivity. The principal indices are listed lowest first, and the birefringence is their spread.", "Tensors have x along a and y in the plane of a and b, and a Born tensor is that of the atom at its site's listed position, with a row for each direction of the field. An element's sites are numbered in the structure's order.", "The structure's stability wasn't tested in HSE06.", "The remaining notes are on the crystal's structure and ground state.", "In our tests on oxides, the gap in r²SCAN with a U missed measured ones by 0.5 eV on average, and was about as often too wide as too narrow.", "r²SCAN+U can choose the wrong magnetic order, or give one to a crystal that really has none."], "caution": "Some of these results are doubtful; see the notes after them.", "structure": {"cell": {"a": 5.744, "b": 5.838, "c": 8.394}, "sites": [["Zn", "4e", 0, 0.25, 0.6273], ["Al", "4c", 0.25, 0.25, 0.25], ["V", "4a", 0, 0, 0], ["O", "8h", 0, 0.0316, 0.2436], ["O", "8i", 0.2341, 0.25, 0.0213]], "relaxed_in": "r²SCAN+U (U = 1 eV on V)", "starting_structure": "a calculated one from the Alexandria database"}, "values": {"electronic_permittivity": 3.8, "refractive_index": 1.95, "principal_refractive_indices": [1.903, 1.915, 2.027], "birefringence": 0.124, "reflectance_below_the_gap": 0.104, "electronic_polarisability_Å3_per_formula_unit": 8.11, "electronic_permittivity_tensor": [[3.62, 0, 0], [0, 4.11, 0], [0, 0, 3.67]], "born_charges_e": [{"site": "Zn", "mean": 2.25, "tensor": [[2.35, 0, 0], [0, 2.16, 0], [0, 0, 2.25]]}, {"site": "Al", "mean": 2.96, "tensor": [[3.09, 0, 0.66], [0, 2.79, 0], [0.63, 0, 3.0]]}, {"site": "V", "mean": 3.15, "tensor": [[2.65, 0, 0], [0, 4.04, 0.57], [0, 0.44, 2.77]]}, {"site": "O1", "mean": -2.02, "tensor": [[-1.78, 0, 0], [0, -2.04, 0.13], [0, 0.14, -2.24]]}, {"site": "O2", "mean": -2.16, "tensor": [[-2.27, 0, 0.07], [0, -2.45, 0], [0.05, 0, -1.77]]}]}, "ground_state": {"method": "r²SCAN+U", "program": "dft", "energy_above_hull_meV_per_atom": 20, "magnetic_order": "antiferromagnetic"}, "notes_on_the_results": {"notes": ["Where the gap without exact exchange is narrow or closed, as it is here, HSE06's electronic permittivity can be far off."]}, "run_times": {"this_property": ["HSE06 single point (28 atoms, 36 k-points, spin-polarised): 14 min on 16 vCPUs (AMD EPYC).", "HSE06 DFPT permittivity and Born charges with their ground state (28 atoms, 36 k-points, further k-points of its own for the field's response, spin-polarised): 4.5 min on 32 vCPUs (AMD EPYC).", "Together these used 6.3 vCPU-hours."]}}